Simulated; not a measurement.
{"film": "amorphous In–Ga oxide (In:Ga = 1:2)", "defect": "one N in place of an O", "series": "N atoms in place of O in amorphous In–Ga oxide (In:Ga = 1:2), from site to site", "method": "Plane-wave PAW DFT in our DFT code, at the one k-point (¼, ¼, ¼) and at the film's own fixed lattice. r²SCAN found the structures, with the middle of a smooth cutoff at 330 eV in the searches and then at 540 eV. HSE06, DD-PBE0 and HISS are single points at those structures, at 510 eV. DD-PBE0 has 1/ε∞ = 0.284 of exact exchange, by the film's calculated ε∞, and HISS is a double range-separated hybrid. An even number of electrons was relaxed without spin, and then tested for a lower magnetic state in r²SCAN, but not in the hybrids. \"HSE06, relaxed\" is no single point, but has each structure converged again in HSE06. At each charge DFT relaxed starting structures about the site. Where a first round of those gave a form of the wanted sort, with an even number of electrons, a learned potential proposed more. The lowest form of that sort was taken, which needn't be the lowest in the cell. Where hops were searched, it then settled, step by step, into any lower minimum that it reaches with its charge kept, either over less than 0.2 eV or, if that minimum is no hop away, by a way no higher than its lowest hop. The film wasn't annealed about it. At −1 it's the ion N³⁻ at the chosen O's site, or within 2.5 Å of it. At 0 that N has one hole, and at +1 it's bonded to a neighbouring O, wherever the two then lie. A lone N with two holes, or one that is bonded to several O, wasn't searched. A single hole counts as trapped if two atoms have at least 0.45 of its spin in r²SCAN, by Hirshfeld's moments. r²SCAN tends to spread a hole, and to distort the film too little about it. It may find none where a hybrid would, and the hybrids' single points may bind one too weakly. That, or a missed form, would make the correlation energy U too low. A formation energy has the Fermi level at the same method's conduction edge, counts N from ½N₂ and O from ½O₂ at rest, and has Kumagai and Oba's correction for a charge's images. A level (q/q′) is the Fermi level at which those charges' lowest forms tie. Unless they say otherwise, levels are counted from the same method's conduction edge in the perfect cell, with its atoms at rest, so a positive one is in the band. The valence edge is that cell's highest filled level, and a level under it means that the holes would rather be in the band. Two charges' forms may lie at different places, and what is calculated from both then includes the energy of that move. The edges are from a 2×2×2 mesh through Γ. Electrons that spread over more than a quarter of the atoms are the band's, and give no value. Atoms' charges and spins, lengths and harmonic wavenumbers are r²SCAN's, the last with all but the defect's own atoms held. A free energy adds the ideal gases, those atoms' modes and an O₂'s spin states, less the chosen O's three modes for each O of the film that those atoms include or replace, and no other change in the film's vibrations or edges. To see whether the glass itself had relaxed, each of r²SCAN's forms was undone and relaxed, which can miss a gain. A form one hop away wasn't, and may include one. It's the end of a hop that was recorded, and others may end lower. In, Ga and Zn count as bonded to O, F or N within 2.65, 2.35 and 2.5 Å, and to Cl within 0.35 more. Two anions are bonded within 2.1 Å, or 2.3 with Cl. A metal's count of O leaves out an added O₂. Its bond to O is broken or made if it passes that length by 0.15 Å on both sides. Coordinates are in Å from the middle of the defect's anions, or from the O that has most of a lone hole, as are a form's distances to the chosen site and to other forms. The film's change leaves out any atom that is added or taken out, with its bonds.", "film's_making": "The film is modelled by 8 cubic, periodic and stoichiometric cells of 180 atoms, with no surface and no hydrogen of their own. A learned potential cooled each from a melt, at 10 K/ps from 1,900 to 700 K, at no pressure. r²SCAN relaxed the cells to zero pressure, though a cube keeps a shear stress of about 1 GPa, and aged them: it put a vacancy (neutral, and +2) or a proton at each O, or a hydride beside each metal atom, relaxed, undid that and relaxed again, and kept any form that was over 0.04 eV lower with no O–O or metal–metal bond. A wider search can still find lower ones. A sputtered or ALD film isn't made so, and its structure may differ.", "known_errors": "At 30 sites of ten such defects in three compositions, r²SCAN's search was repeated with up to twice the starts and other random shakes. Of their 55 forms, 51 kept their energy within 0.05 eV. The other four differed by 0.3 to 0.5 eV (20 to 35% of r²SCAN's mean gap), two each way, so a search can miss a lower form. In cells four times as large, relaxed again in r²SCAN at the lower cutoff and with no new search, 55 formation energies moved by 0.13 eV, and 39 levels by 0.12 (root mean squares; both about 9% of that gap). Those of charged added O, of two holes and of two trapped electrons moved by up to 0.5. At the same structures, 16 r²SCAN levels differed in VASP by 0.04 eV, and 47 formation energies by 0.08 (root mean squares; 3 and 6% of that gap). From each method's conduction edge, 27 two-electron levels of added O, and of N, F or Cl in an O's place, lay on average 0.60 eV higher in r²SCAN than in the RPA with G₀W₀'s edge, and 0.42 higher in HSE06 (20 and 14% of G₀W₀'s gap). DD-PBE0's and HISS's differed from the RPA's by 2 and 4% of it (root mean squares).", "lab_check": "No energy or level of this defect in an amorphous film was compared with a measurement, so those and their trends with composition are unchecked. In crystals, the enthalpies of making Zn₃N₂, GaN and InN from their metals' oxides and N₂, with O₂ given off, were compared with measured ones, at 298 K and with r²SCAN's harmonic modes. HSE06's were 8% too low (0.39 eV for each N; a root mean square), which misses our bar of 0.2 eV, DD-PBE0's 8%, r²SCAN's 6% and HISS's 3%. HSE06's changes between metals were off by 22% of the measured changes, within our bar of 50%. In crystalline ZnO, the (0/−1) level's depth under the conduction edge was compared with a measured optical threshold. HSE06's was 45% too shallow (0.95 eV), which misses our bar of 0.3 eV, r²SCAN's 72%, DD-PBE0's 30% and HISS's 27%, though a threshold can overstate a level's depth. There HSE06 puts most of the neutral form's hole on N, as is observed. The level's change between oxides is unchecked. HSE06's gap of amorphous InGaZnO₄ is 21% under measured ones, and DD-PBE0's and HISS's are 8 to 9% over.", "cell": {"atoms": "In24 Ga48 O108", "side_Å": 13.02, "film's_density_g/cm³": 5.82}, "site": "cell 1, site 140 (In2Ga2), an O that was chosen at random, apart from its cell's others", "that_O_in_the_perfect_film": {"its_metals_(and_how_many_O_each_has)": "Ga at 1.89 Å (5 O), Ga at 2.10 Å (5 O), In at 2.21 Å (5 O), In at 2.24 Å (5 O)", "Bader_charge_e": -1.29, "electron's_potential_energy_over_the_mean_at_O_eV": -0.11, "atoms_within_3.5_Å_of_it_xyz": "O 0.00 0.00 0.00; Ga -0.18 -0.73 -1.73; Ga -1.91 0.22 0.86; In 1.91 1.10 0.14; In 0.47 -1.38 1.70; O 0.72 -2.31 -1.00; O -1.11 -0.32 2.43; O -1.12 1.30 -2.08; O -1.66 2.10 0.85; O -2.31 -1.59 0.24; O 1.96 0.14 2.15; O 2.95 -0.61 -0.62; O 1.07 -0.09 -2.92; O 1.81 2.23 -1.58; O -1.60 -1.60 -2.62; Ga 0.48 1.89 -2.86"}, "cell's_gap_eV": {"r²SCAN": 1.71, "HSE06": 2.76, "DD-PBE0": 3.79, "HISS": 3.72, "HSE06, relaxed": 2.85}, "calculated_static_permittivity_in_the_correction": 12.8, "charges": [{"charge": "+1", "starting_structures": "33", "it_is": "N bonded to an O", "bonds": ["O–N at 1.500 Å"], "its_anions": [{"atom": "O", "its_metals_(and_how_many_O_each_has)": "Ga at 1.87 Å (4 O), In at 2.21 Å (6 O)", "Bader_charge_e": -0.89}, {"atom": "N", "its_metals_(and_how_many_O_each_has)": "Ga at 1.94 Å (4 O), In at 2.20 Å (4 O), In at 2.28 Å (5 O)", "Bader_charge_e": -0.89}], "from_the_chosen_site_Å": 0.87, "film's_change": {"furthest_move": "O by 1.25 Å", "move_over_0.5_Å": "3 O", "bonds_broken": "2 Ga–O", "bonds_made": "1 In–O"}, "atoms_within_3.5_Å_xyz": "O -0.52 0.50 0.20; N 0.52 -0.50 -0.20; Ga -1.73 -0.76 0.88; Ga 0.28 -1.30 -1.95; In 2.49 0.47 0.00; O -0.63 0.58 -2.45; In 0.96 -2.04 1.42; In -0.86 2.33 -0.97; O -0.72 -1.24 2.31; O -2.07 -2.43 0.13; O 2.46 -0.58 2.07; O 1.19 -2.90 -1.07; O 2.35 1.59 -1.75; Ga 1.02 1.23 -3.04; O -3.15 -0.20 -1.44", "its_own_atoms'_wavenumbers_cm⁻¹": [832, 644, 586, 476, 352, 302], "formation_energy_eV": {"r²SCAN": 5.04, "HSE06": 5.15, "DD-PBE0": 5.62, "HISS": 5.75, "HSE06, relaxed": 5.15}, "of_which_the_images'_correction_in_r²SCAN_eV": 0.11, "to_add_for_a_free_energy_eV": {"against": "1 bar of N₂ and 0.2 bar of O₂", "100 °C": -0.05}}, {"charge": "0", "starting_structures": "8, of which 1 shared their charge with a band, or had no bond to hold it", "its_anions": [{"atom": "N", "its_metals_(and_how_many_O_each_has)": "Ga at 1.89 Å (3 O), Ga at 1.98 Å (4 O), In at 2.19 Å (4 O)", "Bader_charge_e": -1.15, "spin": 0.77}], "atoms_with_at_least_0.1_of_the_hole's_spin": [{"atom": "N", "its_metals_(and_how_many_O_each_has)": "Ga at 1.89 Å (3 O), Ga at 1.98 Å (4 O), In at 2.19 Å (4 O)", "Bader_charge_e": -1.15, "spin": 0.77, "is_the_defect's_own_atom": true}], "from_the_chosen_site_Å": 0.25, "film's_change": {"furthest_move": "In by 0.69 Å", "move_over_0.5_Å": "1 In", "bonds_made": "1 In–O"}, "atoms_within_3.5_Å_xyz": "N 0.00 0.00 0.00; Ga 0.01 -0.87 -1.67; Ga -1.70 0.10 1.01; In 1.94 0.96 0.31; O -0.98 1.30 -1.99; O 0.92 -2.39 -0.89; O -1.50 2.04 1.02; O -0.94 -0.38 2.62; O -2.35 -1.73 0.47; In 0.73 -1.51 2.55; O 1.23 -0.19 -2.86; O 2.15 0.06 2.39; O 3.11 -0.70 -0.43; O 1.99 2.10 -1.44; Ga 0.65 1.81 -2.73; O -1.45 -1.73 -2.49; In -1.16 3.14 -0.70", "formation_energy_eV": {"r²SCAN": 4.55, "HSE06": 4.57, "DD-PBE0": 4.57, "HISS": 4.62, "HSE06, relaxed": 4.56}}, {"charge": "−1", "starting_structures": "21", "it_is": "a nitride ion", "its_anions": [{"atom": "N", "its_metals_(and_how_many_O_each_has)": "Ga at 1.87 Å (3 O), Ga at 1.96 Å (4 O), In at 2.16 Å (4 O), In at 2.19 Å (4 O)", "Bader_charge_e": -1.55}], "from_the_chosen_site_Å": 0.11, "film's_change": {"furthest_move": "O by 0.38 Å"}, "atoms_within_3.5_Å_xyz": "N 0.00 0.00 0.00; Ga -0.03 -0.73 -1.73; Ga -1.74 0.32 0.84; In 1.83 1.14 0.11; In 0.54 -1.30 1.67; O 0.90 -2.32 -1.10; O -1.12 -0.32 2.47; O -1.07 1.48 -2.15; O -1.56 2.25 0.86; O -2.48 -1.58 0.31; O 2.07 0.19 2.20; O 3.03 -0.52 -0.66; O 1.12 -0.01 -2.99; O -1.48 -1.57 -2.61; O 1.91 2.29 -1.62", "its_own_atoms'_wavenumbers_cm⁻¹": [725, 588, 489], "highest_filled_Kohn–Sham_level,_where_it's_over_the_valence_edge_and_lies_at_the_defect,_from_the_conduction_edge_eV": {"r²SCAN": -1.26, "HSE06": -2.17, "DD-PBE0": -3.17, "HISS": -3.01, "HSE06, relaxed": -2.24}, "formation_energy_eV": {"r²SCAN": 3.75, "HSE06": 3.47, "DD-PBE0": 3.06, "HISS": 3.26, "HSE06, relaxed": 3.43}, "of_which_the_images'_correction_in_r²SCAN_eV": 0.11, "to_add_for_a_free_energy_eV": {"against": "1 bar of N₂ and 0.2 bar of O₂", "100 °C": -0.04}}], "between_the_charges'_forms_in_r²SCAN_Å": {"+1 and 0": 0.8, "+1 and −1": 0.9, "0 and −1": 0.2}, "levels_from_the_conduction_edge_eV": {"(+1/−1)": {"r²SCAN": -0.65, "HSE06": -0.84, "DD-PBE0": -1.28, "HISS": -1.25, "HSE06, relaxed": -0.86}, "(+1/0)": {"r²SCAN": -0.5, "HSE06": -0.58, "DD-PBE0": -1.05, "HISS": -1.13, "HSE06, relaxed": -0.58}, "(0/−1)": {"r²SCAN": -0.8, "HSE06": -1.1, "DD-PBE0": -1.51, "HISS": -1.37, "HSE06, relaxed": -1.13}}, "those_levels_over_the_valence_edge_eV": {"(+1/−1)": {"r²SCAN": 1.07, "HSE06": 1.93, "DD-PBE0": 2.51, "HISS": 2.48, "HSE06, relaxed": 2.0}, "(+1/0)": {"r²SCAN": 1.22, "HSE06": 2.19, "DD-PBE0": 2.74, "HISS": 2.6, "HSE06, relaxed": 2.27}, "(0/−1)": {"r²SCAN": 0.92, "HSE06": 1.66, "DD-PBE0": 2.28, "HISS": 2.36, "HSE06, relaxed": 1.72}}, "correlation_energy_U,_the_second_electron's_level_less_the_first's_eV": {"r²SCAN": -0.3, "HSE06": -0.52, "DD-PBE0": -0.46, "HISS": -0.24, "HSE06, relaxed": -0.55}, "stablest_of_these_charges_at_the_conduction_edge,_before_any_hop": {"r²SCAN": "−1", "HSE06": "−1", "DD-PBE0": "−1", "HISS": "−1", "HSE06, relaxed": "−1"}, "those_methods_agree_on_it": true, "formation_energy_of_this_site's_bare_vacancy,_before_any_settling_elsewhere,_by_charge_eV": {"+2": {"r²SCAN": 3.11, "HSE06": 3.33, "DD-PBE0": 4.27, "HISS": 4.41, "HSE06, relaxed": 3.37}, "0": {"r²SCAN": 3.95, "HSE06": 3.66, "DD-PBE0": 3.74, "HISS": 4.07, "HSE06, relaxed": 3.66}}, "energy_of_filling_it_from_½N₂,_with_electrons_at_the_conduction_edge_eV": {"from charge 0 to −1": {"r²SCAN": -0.2, "HSE06": -0.19, "DD-PBE0": -0.68, "HISS": -0.81, "HSE06, relaxed": -0.23}, "from charge +2 to −1": {"r²SCAN": 0.64, "HSE06": 0.14, "DD-PBE0": -1.21, "HISS": -1.15, "HSE06, relaxed": 0.06}}, "note_on_the_runs": "A run of rough relaxations has up to four, with the time of all and the steps of the longest.", "run_times": ["rough r²SCAN relaxations of a search, in our DFT code, 26 runs (180 atoms): 102 to 860 s each on 4 vCPUs (AMD EPYC, Intel Xeon).", "relaxations with a learned potential, and not DFT, 2 runs (180 atoms): 7 s each on one shared H100.", "r²SCAN relaxation and single point, in our DFT code, 3 runs (180 atoms): 276 to 881 s each on 8 vCPUs (AMD EPYC, Intel Xeon).", "single points in HSE06, DD-PBE0, HISS, with the search for lower states, in our DFT code, 3 runs (180 atoms): 45 to 89 s each on one H100.", "HSE06 relaxation and single point, in our DFT code, 3 runs (180 atoms): 25 to 44 s each on one H100.", "r²SCAN force constants by finite differences, in our DFT code, 3 runs (180 atoms): 216 to 703 s each on 8 vCPUs (AMD EPYC, Intel Xeon).", "the molecule N₂ in each method, with its modes, in our DFT code (2 atoms): 132 s on 8 vCPUs (AMD EPYC).", "the molecule O₂ in each method, in our DFT code (2 atoms): 44 s on one H200.", "rough r²SCAN relaxations of a search, in our DFT code (180 atoms): 9 s on one H200.", "r²SCAN relaxation and single point, in our DFT code (180 atoms): 16 s on one H200.", "single points in HSE06, DD-PBE0, HISS, with the search for lower states, in our DFT code (180 atoms): 53 s on one H200.", "HSE06 relaxation and single point, in our DFT code (180 atoms): 28 s on one H200.", "single points in r²SCAN, HSE06, DD-PBE0, HISS, with the search for lower states, in our DFT code (180 atoms): 131 s on one H200.", "single points in HSE06, with the search for lower states, in our DFT code (180 atoms): 37 s on one H200."]}